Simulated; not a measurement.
{"formula": "Gd2Te4O11", "space_group": "C2/c", "property": "altermagnetism and spin splitting", "method": {"name": "r²SCAN", "program": "dft", "known_error": "Its classing of a given order agreed with a second analysis for all 137 antiferromagnets in our tests, so it is as sure as the calculated order and structure."}, "notes": ["The values leave out spin–orbit coupling.", "The remaining notes are on the crystal's structure and ground state.", "The gap in r²SCAN is typically 20 to 30% too narrow, by our tests.", "r²SCAN can choose the wrong magnetic order, or give one to a crystal that really has none."], "values": {"is_altermagnet": false, "largest_spin_moment_within_a_sphere_μB": 6.87, "best_other_order_less_best_altermagnet_meV_per_magnetic_atom": -1.1}, "structure": {"cell": {"a": 12.508, "b": 5.176, "c": 16.238, "beta": 105.54}, "sites": [["Gd", "8f", 0.1184, 0.2477, 0.0369], ["Te", "8f", 0.1202, 0.2223, 0.6993], ["Te", "8f", 0.1298, 0.2196, 0.3738], ["O", "4e", 0, 0.6515, 0.25], ["O", "8f", 0.0244, 0.0854, 0.5976], ["O", "8f", 0.0716, 0.3866, 0.4546], ["O", "8f", 0.1462, 0.4462, 0.1683], ["O", "8f", 0.2076, 0.0428, 0.9453], ["O", "8f", 0.2472, 0.0658, 0.6267]], "relaxed_in": "r²SCAN", "starting_structure": "a measured one from the Crystallography Open Database"}, "ground_state": {"method": "r²SCAN", "program": "dft", "energy_above_hull_meV_per_atom": 0, "magnetic_order": "antiferromagnetic"}, "notes_on_the_results": {"notes": ["In the calculated order, spins are opposed in all of the Gd–Gd pairs at 3.79 Å and in all at 3.86 Å. The real crystal's pattern can be another.", "It isn't an altermagnet, since an inversion takes one spin's atoms to the other's, which makes the two spins' bands the same at every k-point. Of the orders that were searched, the best altermagnet lies 1.1 meV per Gd higher. That compares the best order of each sort on the structure and k-points of the search's rougher runs, and so leaves out what each gains by relaxing."]}}